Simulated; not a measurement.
{"formula": "ScInTeSe", "space_group": "R3m", "property": "relaxed structure and formation energy", "method": {"name": "r²SCAN+rVV10", "program": "dft"}, "notes": ["A learned potential took the relaxation's first steps, and DFT finished it. No distortion of lower symmetry was looked for, except any that an order of spins or orbitals brings, so the crystal may be unstable against one.", "The values with spin–orbit coupling rest on a further run, with no atom moved. All the others leave it out. The states at the Fermi level that it has with the coupling are averaged over about 0.1 eV.", "The hull is built from a list of measured and predicted phases of these elements, in the same method. Most of those were relaxed by a learned potential and then loosely by DFT, which in a few left the potential's cell as it was.", "In our tests the cohesive energies of 22 transition metals missed by 0.4 eV per atom on average, and a compound carries its elements' errors in proportion.", "The formation energy is relative to hcp Sc (ferromagnetic in r²SCAN+rVV10, unlike the real metal; the moments lower that metal by about 40 meV per Sc atom), fcc In, trigonal Te and trigonal Se.", "Our list of phases has no other structure of this formula, so none was compared."], "caution": "Some of these results are doubtful; see the notes after them.", "structure": {"cell": {"a": 4.019, "c": 23.873}, "sites": [["Sc", "3a", 0, 0, 0], ["In", "3a", 0, 0, 0.1735], ["Te", "3a", 0, 0, 0.4093], ["Se", "3a", 0, 0, 0.6083]], "relaxed_in": "r²SCAN+rVV10", "before_relaxation": {"source": "a calculated one from the Alexandria database", "space_group": "R3m", "cell": {"a": 4.055, "c": 24.073}, "sites": [["Sc", "3a", 0, 0, 0], ["In", "3a", 0, 0, 0.1738], ["Te", "3a", 0, 0, 0.4087], ["Se", "3a", 0, 0, 0.6086]]}}, "values": {"formation_energy_eV_per_atom": -1.156, "energy_above_hull_meV_per_atom": 78, "cohesive_energy_eV_per_atom": 4.17, "band_gap_eV": 0.06, "gap_is_direct": false, "least_direct_gap_eV": 0.87, "density_g_per_cm3": 5.47, "volume_Å3_per_atom": 27.83, "magnetic_order": "none", "formation_energy_with_spin_orbit_eV_per_atom": -1.149, "band_gap_with_spin_orbit_eV": 0.0, "states_at_fermi_level_with_spin_orbit_per_eV_per_atom": 0.03, "dimensions_of_bonding": 3, "is_polar": true, "nearest_neighbours_Å": {"Sc–Se": 2.71, "Sc–Te": 2.94, "In–Te": 3.29}, "neighbours": {"Sc": "3 Se at 2.71 Å and 3 Te at 2.94 Å [ScSe₃Te₃ octahedron, angles 86 to 96°]", "In": "3 Te at 3.29 Å and 3 Se at 3.35 Å [InTe₃Se₃ trigonal prism]", "Te": "3 Sc at 2.94 Å and 3 In at 3.29 Å", "Se": "3 Sc at 2.71 Å and 3 In at 3.35 Å"}, "lowest_mixture_of_other_formulas": [{"formula": "Sc2Se3", "space_group": "Fddd", "share_of_atoms": 0.417, "formation_energy_eV_per_atom": -1.976, "structure_is_from": "the Materials Project"}, {"formula": "In4Te3", "space_group": "Pnnm", "share_of_atoms": 0.292, "formation_energy_eV_per_atom": -0.377, "structure_is_from": "the Materials Project"}, {"formula": "Sc2Te3", "space_group": "Fddd", "share_of_atoms": 0.208, "formation_energy_eV_per_atom": -1.442, "structure_is_from": "the Materials Project"}, {"formula": "In", "share_of_atoms": 0.083}], "energy_above_that_mixture_meV_per_atom": 78}, "notes_on_the_results": {"notes": ["With a gap as narrow as this crystal's, r²SCAN+rVV10 can put the wrong valley lowest, as it does in Ge.", "Through its 3 Te and 3 Se, Sc shares a face with 1 In, edges with 6 Sc and 3 In, and corners with 9 In. Through its 3 Te and 3 Se, In shares a face with 1 Sc, edges with 3 Sc and 6 In, and corners with 9 Sc.", "No lower state came from starting with parallel spins.", "The band gap is indirect, from the zone-boundary point k = (0, 0, 1.5) to the zone-boundary point k = (0, 0.5, 1). The least direct gap lies at the zone-boundary point k = (0, 0, 1.5). Here k is in the reciprocal axes of the conventional cell.", "With spin–orbit coupling it has no gap, as the valence and conduction bands overlap by at least 0.06 eV.", "In r²SCAN+rVV10, a gap as narrow as this crystal's is often half the real one, or less."], "on_the_method": {"known_error": "On compounds with a large volume per atom in our tests, it missed measured formation enthalpies by 0.06 eV per atom and volumes by 1.7% on average. Its competing phases and elements may have used any of our builds. Put on one zero, their energies agreed within 0.13 meV per atom in nine of ten, but about one magnetic run in fifty ended in another state."}}, "run_times": {"relaxation_and_ground_state": ["The learned potential PET-MAD, first guess at the structure, which DFT may not use (4 atoms): 19 s on 4 vCPUs (AMD EPYC).", "r²SCAN+rVV10 single point, 5 runs (4 atoms): from 6 s (338 k-points, light settings) to 12 s (256 k-points) on 4 vCPUs, summing to 46 s.", "r²SCAN+rVV10 relaxation, 2 runs (4 atoms): 16 s (196 k-points, 7 steps) and 17 s (392 k-points, 5 steps) on 4 vCPUs (AMD EPYC).", "r²SCAN+rVV10 relaxation (4 atoms, 2,646 k-points, 4 steps): 16 s on 16 vCPUs (AMD EPYC).", "r²SCAN+rVV10 single point with band energies, 2 runs (4 atoms, 400 k-points): 9 s (bands at 16 k-points) and 15 s (bands at 214 k-points) on 4 vCPUs (AMD EPYC).", "r²SCAN+rVV10+SOC single point with band energies (4 atoms, 256 k-points, bands at 9 k-points): 23 s on 4 vCPUs (Intel Xeon).", "r²SCAN+rVV10+SOC single point with density of states (4 atoms, 1,372 k-points): 64 s on 16 vCPUs (Intel Xeon).", "Together these used 31 vCPU-minutes."]}}